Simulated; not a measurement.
{"what": "The least recoil energy that knocks MoF off a surface, as in sputtering and in the ion step of plasma atomic layer etching", "surface": "bare Mo(100), then modified (added F: 6 in the cell, or 7.6 per nm²)", "kick": "It's given to the group MoF, led by its Mo, with ligands that it shared with its neighbours, along the outward normal. All its atoms get the same velocity, whereas a real collision usually hits one. Of a recoil of the Mo alone, only 83% would be the motion of the group as a whole, so its threshold could be quite different.", "series": "Other records change the material, its ending, the modifier, its coverage, the kicked atoms or the angle.", "method": "Born–Oppenheimer molecular dynamics in plane-wave PAW DFT, with r²SCAN in VASP, a cutoff of 400 eV and no dipole correction. It has a shifted 2×2 mesh, Gaussian smearing of 0.2 eV, whose free energy it follows, and the PAW files F and Mo.", "search": "The kicked atoms are given one common velocity, and the rest start still, at 0 K. Velocity Verlet moves them on VASP's forces, with no thermostat and a time step that keeps each move under about 0.1 Å. As bonds stretch, the electrons are solved again from spin-polarised starts, and a lower state is taken. A trial near the threshold then goes back to about where that state became the lower. The energy that it still gains is added to the outward motion of the kicked atoms and their ligands. A trial ends once the leading atom has turned back, or has come clear, with whatever it carries, by 2.5 Å more than the covalent radii's sum and at least 4 Å, or by 0.8 Å less once it's over the whole slab and pulled by under 0.2 eV/Å. One that does neither in 1.6 ps or 700 steps, or that nears the slab's next image, counts as not leaving. One that is clear counts as leaving if it has energy to spare. That is its kinetic energy along the normal, less the binding that remains and the numerical drift of the total energy, of which a hot molecule, or one with atoms that weren't kicked, is charged only its rise's share. The binding comes from the slab and the fragment calculated apart, each neutral and as it stands. Kicks are tried until one that takes it off and one that doesn't lie within 6%. That assumes that a stronger kick never does less, which can fail where the atom runs into others or can take them with it. Where that seemed likely, a weaker kick was tried too.", "limits": "This is one site and one direction, and counts only the first flight. What leaves is taken to be neutral, and the electrons stay in their lowest state that was found. Their total spin is free to change, which a real flight may be too quick for, and would then cost more. There are no vibrations, which would spread the threshold, and no spin–orbit coupling, which would lower it for a heavy open-shell atom. It isn't the ion energy at which sputtering begins, since an ion passes on only part of its energy, and that has to be turned outwards.", "check_against_measurements": "Three thresholds in r²SCAN were checked against electron-beam damage. A threshold's largest part is the energy to free an atom, which was checked by 24 elements' cohesive energies, without zero-point or spin–orbit terms. In r²SCAN those are a mean of 0.36 eV (6%) off, and the differences between elements 0.51 eV (25%), of which 94% have the right sign. The three thresholds meet the marks that were set beforehand, but those differences miss theirs, of 20%, so a comparison between elemental solids is rough. Mo's own cohesive energy is 5.70 eV, 16.5% under the measured one (Kittel, 2005). Its bonds to other elements weren't checked.", "slab": "Mo₅₆F₆, over 79 Å². The slab was cut from the bulk crystal, with 7 atomic layers. The lowest 2 are held at the bulk's places. The modified layer is the lowest, in r²SCAN+rVV10 in our DFT code, of those that learned potentials proposed after 7,139 trial structures. A plasma leaves a layer that is less ordered, and often thicker. Its lattice is r²SCAN+rVV10's, from our DFT code. Its free atoms were relaxed in r²SCAN in VASP, to a largest force of 0.02 eV/Å.", "threshold_in_r²SCAN": {"eV": 7.41, "between_eV": [7.362, 7.767], "found": "where the spare energy vanishes, by interpolation", "the_Mo_leaves_just_above_it_as": "MoF", "ratio_to_the_frozen_removal_energy": 1.06}, "the_kicked_atoms": {"about": "In r²SCAN, before the kick. Bonds are judged by distance, up to 1.25 times the covalent radii's sum, but none is counted between a compound's cations, and only one for an H on a non-metal. Bader's charges scatter by about 0.1 e between like atoms.", "kicked_mass_Da": 114.9, "depth_of_the_Mo_under_the_highest_atom_Å": 1.6, "bonds_to_the_rest_Å": {"Mo–Mo": [2.4, 2.56, 2.81, 2.91, 2.93, 2.94, 3.1, 3.38], "F–Mo": [2.18]}, "bonds_within_the_group_Å": {"Mo–F": [2.07]}, "Bader_charges_e": {"the_kicked_Mo": 0.3, "the_whole_group": -0.37, "mean_of_the_atoms_that_hold_it": {"Mo": 0.19}}}, "frozen_removal_energy": {"about": "The energy to take the kicked atoms far away with every atom frozen, theirs and the slab's, as single points on the r²SCAN structure. The slab and the free atoms are each neutral, and each the lowest that a few starting spins led to. The other methods start from r²SCAN's electronic states, and only rVV10 has long-range dispersion. Nothing relaxes, so it's more than a desorption energy.", "eV": {"r²SCAN": 7.02, "r²SCAN+rVV10": 7.47, "PBEsol": 8.39, "RPBE": 6.4}, "the_methods": "agree that it costs energy", "spread_eV": 1.98, "spread_%_of_r²SCAN's": 28.2, "moments_in_r²SCAN_μB": {"free MoF": 5, "the slab that is left": 0.0}}, "trials_in_r²SCAN": [{"kick_eV": 7.362, "outcome": "MoF comes clear, but would fall back", "after_fs": 323, "steps_calculated": 107, "highest_rise_of_the_group's_centre_Å": 4.19, "kinetic_energy_along_the_normal_eV": 0.11, "binding_that_remains_eV": 0.24, "spare_eV": -0.05, "drift_of_the_total_energy_%_of_the_kick": -1.1}, {"kick_eV": 7.767, "outcome": "MoF leaves", "after_fs": 252, "steps_calculated": 82, "highest_rise_of_the_group's_centre_Å": 4.31, "kinetic_energy_along_the_normal_eV": 0.52, "binding_that_remains_eV": 0.15, "spare_eV": 0.36, "gained_by_changes_of_spin_state_eV": 0.02, "drift_of_the_total_energy_%_of_the_kick": 0.0}, {"kick_eV": 10.13, "outcome": "MoF leaves", "after_fs": 151, "steps_calculated": 65, "highest_rise_of_the_group's_centre_Å": 4.27, "drift_of_the_total_energy_%_of_the_kick": -0.2}], "the_slowest_flight_that_left": {"about": "In r²SCAN, after the kick of 7.767 eV. The rise, the kinetic energy and the pull are along the normal, for the centre of mass of the kicked atoms with any ligands that hung on them, less any that have broken away. Their moment is that within the PAW spheres, which hold only part of it.", "columns": ["fs", "rise_Å", "kinetic_energy_eV", "the_cell's_potential_energy_eV", "pull_back_eV_per_Å", "moment_μB"], "rows": [[15.51, 0.54, 6.25, 1.45, 4.41, 0.0], [32.62, 1.05, 4.58, 2.99, 2.76, 2.79], [51.42, 1.53, 3.39, 4.02, 2.17, 3.32], [73.06, 2.01, 2.46, 4.88, 1.7, 3.62], [102.48, 2.55, 1.64, 5.58, 1.29, 3.74], [134.8, 3.04, 1.11, 5.99, 0.93, 3.86], [174.03, 3.52, 0.76, 6.41, 0.51, 3.95], [219.8, 4.0, 0.58, 6.53, 0.2, 3.96]], "hardest_pull_eV_per_Å": 4.41, "at_a_rise_of_Å": 0.54, "as_MoF_comes_clear": {"angle_from_the_normal_deg": 28, "kinetic_energy_of_its_sideways_motion_eV": 0.14, "kinetic_energy_of_its_rotation_and_vibration_eV": 0.27, "kinetic_energy_of_the_slab_eV": 0.29, "largest_move_of_an_atom_of_the_slab_Å": 0.22}}, "tests_of_the_method": {"The frozen removal energy in r²SCAN on a shifted 4×4 mesh": {"eV": 7.03, "difference_eV": 0.01, "difference_%": 0.2}}, "structure": {"about": "In Å, with atoms counted from 0.", "cell": [[8.893, 0.0, 0.0], [0.0, 8.893, 0.0], [0.0, 0.0, 24.9]], "symbols": ["Mo", "Mo", "Mo", "Mo", "Mo", "Mo", "Mo", "Mo", "Mo", "Mo", "Mo", "Mo", "Mo", "Mo", "Mo", "Mo", "Mo", "Mo", "Mo", "Mo", "Mo", "Mo", "Mo", "Mo", "Mo", "Mo", "Mo", "Mo", "Mo", "Mo", "Mo", "Mo", "Mo", "Mo", "Mo", "Mo", "F", "Mo", "Mo", "Mo", "Mo", "Mo", "Mo", "Mo", "Mo", "Mo", "Mo", "Mo", "Mo", "Mo", "Mo", "Mo", "Mo", "Mo", "Mo", "Mo", "Mo", "F", "F", "F", "F", "F"], "positions": [[0.0, 2.223, 2.0], [2.223, 4.446, 2.0], [0.0, 6.67, 2.0], [2.223, 0.0, 2.0], [4.446, 2.223, 2.0], [6.67, 4.446, 2.0], [4.446, 6.67, 2.0], [6.67, 0.0, 2.0], [0.0, 0.0, 3.572], [2.223, 2.223, 3.572], [0.0, 4.446, 3.572], [2.223, 6.67, 3.572], [4.446, 0.0, 3.572], [6.67, 2.223, 3.572], [4.446, 4.446, 3.572], [6.67, 6.67, 3.572], [-0.002, 6.666, 5.11], [2.223, -0.001, 5.12], [4.447, 6.671, 5.12], [6.671, 0.003, 5.11], [-0.004, 4.441, 6.721], [2.223, 6.666, 6.704], [4.447, 4.45, 6.704], [6.673, 6.674, 6.721], [0.001, 2.208, 8.232], [2.216, 4.429, 8.246], [4.453, 2.24, 8.246], [6.668, 4.461, 8.232], [-0.011, -0.048, 9.865], [2.218, 2.199, 9.83], [4.451, 0.025, 9.831], [6.68, 2.271, 9.865], [0.158, 6.302, 11.313], [2.364, -0.035, 11.389], [4.305, 6.705, 11.39], [6.511, 0.368, 11.314], [1.237, 5.513, 12.895], [-0.002, 11.113, 5.11], [2.223, 4.445, 5.12], [4.447, 11.117, 5.12], [6.671, 4.449, 5.11], [-0.004, 8.888, 6.721], [2.223, 11.113, 6.705], [4.447, 8.896, 6.704], [6.673, 11.12, 6.721], [0.001, 6.654, 8.232], [2.216, 8.876, 8.246], [4.453, 6.686, 8.246], [6.668, 8.908, 8.233], [-0.011, 4.399, 9.865], [2.218, 6.645, 9.83], [4.451, 4.471, 9.831], [6.68, 6.717, 9.865], [0.158, 10.748, 11.313], [2.364, 4.411, 11.389], [4.305, 11.151, 11.39], [6.51, 4.814, 11.314], [-3.457, 10.051, 12.897], [3.334, 3.335, 12.909], [5.435, 5.605, 12.897], [3.335, 7.782, 12.909], [1.236, 9.959, 12.895]], "held_atoms": [0, 1, 2, 3, 4, 5, 6, 7, 8, 9, 10, 11, 12, 13, 14, 15], "kicked_atoms": [32, 36], "direction_of_the_kick": [0, 0, 1], "moves_of_over_0.2_Å_by_the_end_of_the_trial_at_7.767_eV": {"Mo 32": [0.46, -1.1, 4.36], "F 36": [-1.77, 0.43, 4.07], "F 60": [0.1, 0.17, 0.1]}}, "run_times": ["r²SCAN relaxation in VASP (62 atoms): 1,367 s on 32 vCPUs (AMD EPYC).", "single point in VASP (r²SCAN), 7 runs (60 to 62 atoms): 173 to 1,101 s each on 32 vCPUs (AMD EPYC, Intel Xeon).", "single points of a free atom or molecule in VASP, in several spin states (r²SCAN), 4 runs (2 atoms): 210 to 499 s each on 16 vCPUs (AMD EPYC, Intel Xeon).", "a leg of a r²SCAN trajectory in VASP, 12 runs (62 atoms): 1,907 to 6,171 s each on 32 vCPUs (AMD EPYC, Intel Xeon).", "single points in VASP (r²SCAN, r²SCAN+rVV10, PBEsol, RPBE), 2 runs (60 to 62 atoms): 424 to 463 s each on 32 vCPUs (AMD EPYC).", "single points of a free atom or molecule in VASP, in several spin states (r²SCAN, r²SCAN+rVV10, PBEsol, RPBE) (2 atoms): 456 s on 16 vCPUs (Intel Xeon).", "r²SCAN single point in VASP, with Bader's charges by critic2 (62 atoms): 322 s on 32 vCPUs (AMD EPYC)."]}